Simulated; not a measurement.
{"series": "XPS lines: Impurities in place of O at interface 1, in a stack of amorphous HfO₂ between W(110) electrodes with 6.2 more O per nm², by the element", "what_changes": "the element. The atom with the hole differs too, as each member says", "about": "These values are gathered from the members' own records, and the series may have further members that aren't given here. A pair of members is compared in the methods that have both. The methods disagree on it if two put it in opposite orders, each by more than any stated margin, and it's otherwise too close to tell if one is within that margin. Signs are counted likewise. A percentage is null where the mean size is within the margin. Agreement between methods doesn't show that they're right.", "quantities": [{"quantity": "the change that the defect makes in an atom's Hf 4f binding energy, in eV", "methods_and_checks": ["XPS binding energies by ΔSCF in VASP 6.6.1, with plane waves to 420 eV and PAW potentials, in the meta-GGA r²SCAN, the meta-GGA LAK and the GGA PBEsol, each self-consistent. A binding energy is the total energy with one core electron taken from one atom, less the ground state's, with the atoms held. The valence electrons relax about the hole. The hole is spherical and has no spin, and the other core electrons are frozen, so there are no multiplets, spin–orbit splittings, satellites or widths. The structures were relaxed beforehand in our DFT code's r²SCAN. The runs have the one k-point (¼, ¼, 0), 0.2 eV of Gaussian smearing and no spin. The electron goes to the Fermi level, so the cell stays neutral. The hole's periodic images are removed by this study's own model of a Gaussian charge between grounded plates, with the oxide's calculated optical permittivity. The metal's electrons screen the hole, partly on its own atom, whose gain is counted in the bands within about 1 eV of the Fermi level. Holes are made only in the metal and within about 5.5 Å of it, since in so small a cell a further one and its images can pull the oxide's conduction band down to the Fermi level. The defect has the lowest form that a search found near its site, from starts that were built by rule or proposed by learned potentials. It's named as it was built, and its bonds show what it became. Only a few of the added and near atoms have a hole. Most near ones were picked for a bond to an added atom or for the largest change of their potential in our DFT code, so they aren't typical. The Fermi level sets its charge. Its own images are removed by that model too, with the static permittivity and a charge that is fitted to the far atoms' levels. Each binding energy is calculated as a difference from the same line in a gas. A shift uses no measured value. Against measurements, this study's HSE06 values (r²SCAN's at metals) were off on average by 0.32 eV (28.4%) in 55 shifts of atoms at interfaces or defects (with the right sign in 50 of the 51 of 0.3 eV or more), 0.33 eV (12.1%) in 16 shifts between layers (with the right sign in 16 of the 16 of 0.3 eV or more) and 0.42 eV (42% of a typical shift of 1 eV) in 38 lines counted from another element's or from a metal's Fermi level. Our marks are 25% with nine right signs in ten for each of the first two groups, and 0.5 eV for the third. By those, the first misses. Without GeO₂'s values, whose miss led us to change Ge's PAW file, the first group was 0.29 eV (26.6%) off, and the first misses. 49 more measured values have no calculated one. A measured peak's assignment to a bonding is itself often inferred, and some were measured on another shell, as Ga's and Ge's 3d. As a test of the frozen core, HSE06's shifts between gas molecules were set against all-electron ΔSCF in PySCF: Hf 4f was, on average over 3 shifts, 0.29 eV (21%) too large. Each value is one atom's, in one small model, and atoms of one bonding differ by a few tenths of an eV in a glass. The core is frozen but for the hole."], "members": [{"member": "H in place of O (built at O97), 1.3 Å outside the electrode's outer plane at interface 1: Hf94, bonded to the added H, with bonds to six O and one H", "note": "In r²SCAN, LAK and PBEsol the hole on Hf94 with the defect takes much of an electron from the metal, so its line is a well-screened state's, up to about 1 eV under the poorly screened one. In r²SCAN, LAK and PBEsol the hole on Hf94 in the clean stack takes much of an electron from the metal, so its line is a well-screened state's, up to about 1 eV under the poorly screened one.", "r²SCAN": -0.2, "LAK": -0.22, "PBEsol": -0.15}, {"member": "N in place of O (built at O97), 1.3 Å outside the electrode's outer plane at interface 1: Hf94, bonded to the added N, with bonds to six O and one N", "note": "In r²SCAN, LAK and PBEsol the hole on Hf94 with the defect takes much of an electron from the metal, so its line is a well-screened state's, up to about 1 eV under the poorly screened one. In r²SCAN, LAK and PBEsol the hole on Hf94 in the clean stack takes much of an electron from the metal, so its line is a well-screened state's, up to about 1 eV under the poorly screened one.", "r²SCAN": -0.33, "LAK": -0.34, "PBEsol": -0.29}], "agreement": {"margin": 0.1, "all methods": {"on_each_member's_sign": {"agree": 2, "disagree": 0}, "on_each_pair's_order": {"agree": 1, "disagree": 0}}, "LAK against r²SCAN": {"on_each_member's_sign": {"agree": 2, "disagree": 0}, "on_each_pair's_order": {"agree": 1, "disagree": 0}, "mean_difference": -0.015, "mean_absolute_difference_as_percent_of_the_mean_size": 5.7, "mean_absolute_difference_in_changes_between_members_as_percent_of_their_mean_size": 7.7}, "PBEsol against r²SCAN": {"on_each_member's_sign": {"agree": 2, "disagree": 0}, "on_each_pair's_order": {"agree": 1, "disagree": 0}, "mean_difference": 0.045, "mean_absolute_difference_as_percent_of_the_mean_size": 17.0, "mean_absolute_difference_in_changes_between_members_as_percent_of_their_mean_size": 7.7}}}, {"quantity": "the change that the defect makes in an atom's O 1s binding energy, in eV", "methods_and_checks": ["XPS binding energies by ΔSCF in VASP 6.6.1, with plane waves to 420 eV and PAW potentials, in the meta-GGA r²SCAN, the meta-GGA LAK and the GGA PBEsol, each self-consistent. A binding energy is the total energy with one core electron taken from one atom, less the ground state's, with the atoms held. The valence electrons relax about the hole. The hole is spherical and has no spin, and the other core electrons are frozen, so there are no multiplets, spin–orbit splittings, satellites or widths. The structures were relaxed beforehand in our DFT code's r²SCAN. The runs have the one k-point (¼, ¼, 0), 0.2 eV of Gaussian smearing and no spin. The electron goes to the Fermi level, so the cell stays neutral. The hole's periodic images are removed by this study's own model of a Gaussian charge between grounded plates, with the oxide's calculated optical permittivity. The metal's electrons screen the hole, partly on its own atom, whose gain is counted in the bands within about 1 eV of the Fermi level. Holes are made only in the metal and within about 5.5 Å of it, since in so small a cell a further one and its images can pull the oxide's conduction band down to the Fermi level. The defect has the lowest form that a search found near its site, from starts that were built by rule or proposed by learned potentials. It's named as it was built, and its bonds show what it became. Only a few of the added and near atoms have a hole. Most near ones were picked for a bond to an added atom or for the largest change of their potential in our DFT code, so they aren't typical. The Fermi level sets its charge. Its own images are removed by that model too, with the static permittivity and a charge that is fitted to the far atoms' levels. Each binding energy is calculated as a difference from the same line in a gas, and put on an absolute scale by the measured O 1s at 539.9 eV in H₂O (as given in Huang, J. Chem. Theory Comput., 20, 7990, 2024). A shift uses no measured value. Against measurements, this study's HSE06 values (r²SCAN's at metals) were off on average by 0.32 eV (28.4%) in 55 shifts of atoms at interfaces or defects (with the right sign in 50 of the 51 of 0.3 eV or more), 0.33 eV (12.1%) in 16 shifts between layers (with the right sign in 16 of the 16 of 0.3 eV or more) and 0.42 eV (42% of a typical shift of 1 eV) in 38 lines counted from another element's or from a metal's Fermi level. Our marks are 25% with nine right signs in ten for each of the first two groups, and 0.5 eV for the third. By those, the first misses. Without GeO₂'s values, whose miss led us to change Ge's PAW file, the first group was 0.29 eV (26.6%) off, and the first misses. 49 more measured values have no calculated one. A measured peak's assignment to a bonding is itself often inferred, and some were measured on another shell, as Ga's and Ge's 3d. Of the shifts in the first two groups, O's 12 were 0.50 eV (32.1%) off. As a test of the frozen core, HSE06's shifts between gas molecules were set against all-electron ΔSCF in PySCF: O 1s was, on average over 15 shifts, 0.02 eV (1%) off. Each value is one atom's, in one small model, and atoms of one bonding differ by a few tenths of an eV in a glass. The core is frozen but for the hole."], "members": [{"member": "H in place of O (built at O97), 1.3 Å outside the electrode's outer plane at interface 1: O242, 2.5 Å from the defect's centre, with bonds to four Hf", "r²SCAN": 0.09, "LAK": 0.11, "PBEsol": 0.06}, {"member": "N in place of O (built at O97), 1.3 Å outside the electrode's outer plane at interface 1: O140, 3.1 Å from the defect's centre, with bonds to two Hf and two W", "r²SCAN": 0.17, "LAK": 0.17, "PBEsol": 0.16}], "agreement": {"margin": 0.1, "all methods": {"on_each_member's_sign": {"agree": 1, "disagree": 0, "too_close_to_tell": 1}, "on_each_pair's_order": {"agree": 0, "disagree": 0, "too_close_to_tell": 1}}, "LAK against r²SCAN": {"on_each_member's_sign": {"agree": 1, "disagree": 0, "too_close_to_tell": 1}, "on_each_pair's_order": {"agree": 0, "disagree": 0, "too_close_to_tell": 1}, "mean_difference": 0.01, "mean_absolute_difference_as_percent_of_the_mean_size": 7.7, "mean_absolute_difference_in_changes_between_members_as_percent_of_their_mean_size": null}, "PBEsol against r²SCAN": {"on_each_member's_sign": {"agree": 1, "disagree": 0, "too_close_to_tell": 1}, "on_each_pair's_order": {"agree": 0, "disagree": 0, "too_close_to_tell": 1}, "mean_difference": -0.02, "mean_absolute_difference_as_percent_of_the_mean_size": 15.4, "mean_absolute_difference_in_changes_between_members_as_percent_of_their_mean_size": null}}}, {"quantity": "the change that the defect makes in an atom's W 4f binding energy, in eV", "methods_and_checks": ["XPS binding energies by ΔSCF in VASP 6.6.1, with plane waves to 420 eV and PAW potentials, in the meta-GGA r²SCAN, the meta-GGA LAK and the GGA PBEsol, each self-consistent. A binding energy is the total energy with one core electron taken from one atom, less the ground state's, with the atoms held. The valence electrons relax about the hole. The hole is spherical and has no spin, and the other core electrons are frozen, so there are no multiplets, spin–orbit splittings, satellites or widths. The structures were relaxed beforehand in our DFT code's r²SCAN. The runs have the one k-point (¼, ¼, 0), 0.2 eV of Gaussian smearing and no spin. The electron goes to the Fermi level, so the cell stays neutral. The hole's periodic images are removed by this study's own model of a Gaussian charge between grounded plates, with the oxide's calculated optical permittivity. The metal's electrons screen the hole, partly on its own atom, whose gain is counted in the bands within about 1 eV of the Fermi level. Holes are made only in the metal and within about 5.5 Å of it, since in so small a cell a further one and its images can pull the oxide's conduction band down to the Fermi level. The defect has the lowest form that a search found near its site, from starts that were built by rule or proposed by learned potentials. It's named as it was built, and its bonds show what it became. Only a few of the added and near atoms have a hole. Most near ones were picked for a bond to an added atom or for the largest change of their potential in our DFT code, so they aren't typical. The Fermi level sets its charge. Its own images are removed by that model too, with the static permittivity and a charge that is fitted to the far atoms' levels. Each binding energy is calculated as a difference from the same line in a gas, and put on an absolute scale by the measured W 4f₇/₂ at 37.92 eV in W(CO)₆ (as given in Chen, Lawrence Berkeley Laboratory preprint LBL-11443, 1980). A shift uses no measured value. Against measurements, this study's HSE06 values (r²SCAN's at metals) were off on average by 0.32 eV (28.4%) in 55 shifts of atoms at interfaces or defects (with the right sign in 50 of the 51 of 0.3 eV or more), 0.33 eV (12.1%) in 16 shifts between layers (with the right sign in 16 of the 16 of 0.3 eV or more) and 0.42 eV (42% of a typical shift of 1 eV) in 38 lines counted from another element's or from a metal's Fermi level. Our marks are 25% with nine right signs in ten for each of the first two groups, and 0.5 eV for the third. By those, the first misses. Without GeO₂'s values, whose miss led us to change Ge's PAW file, the first group was 0.29 eV (26.6%) off, and the first misses. 49 more measured values have no calculated one. A measured peak's assignment to a bonding is itself often inferred, and some were measured on another shell, as Ga's and Ge's 3d. Of the shifts in the first two groups, W's 3 were 0.08 eV (22%) off, too small. As a test of the frozen core, HSE06's shifts between gas molecules were set against all-electron ΔSCF in PySCF: W 4f was, in one shift, 0.20 eV (5%) too large. Each value is one atom's, in one small model, and atoms of one bonding differ by a few tenths of an eV in a glass. The core is frozen but for the hole."], "members": [{"member": "H in place of O (built at O97), 1.3 Å outside the electrode's outer plane at interface 1: W70, bonded to the added H, with bonds to six W, one H and one O", "r²SCAN": -0.25, "LAK": -0.25, "PBEsol": -0.23}, {"member": "N in place of O (built at O97), 1.3 Å outside the electrode's outer plane at interface 1: W70, bonded to the added N, with bonds to six W, one N and one O", "r²SCAN": -0.01, "LAK": -0.01, "PBEsol": -0.02}], "agreement": {"margin": 0.1, "all methods": {"on_each_member's_sign": {"agree": 1, "disagree": 0, "too_close_to_tell": 1}, "on_each_pair's_order": {"agree": 1, "disagree": 0}}, "LAK against r²SCAN": {"on_each_member's_sign": {"agree": 1, "disagree": 0, "too_close_to_tell": 1}, "on_each_pair's_order": {"agree": 1, "disagree": 0}, "mean_difference": 0.0, "mean_absolute_difference_as_percent_of_the_mean_size": 0.0, "mean_absolute_difference_in_changes_between_members_as_percent_of_their_mean_size": 0.0}, "PBEsol against r²SCAN": {"on_each_member's_sign": {"agree": 1, "disagree": 0, "too_close_to_tell": 1}, "on_each_pair's_order": {"agree": 1, "disagree": 0}, "mean_difference": 0.005, "mean_absolute_difference_as_percent_of_the_mean_size": 11.5, "mean_absolute_difference_in_changes_between_members_as_percent_of_their_mean_size": 12.5}}}]}